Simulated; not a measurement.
{"formula": "Ba3SrPd2", "space_group": "C2/m", "property": "orbital make-up of the electronic states", "method": {"name": "r²SCAN+rVV10, with Löwdin's projections of the states", "program": "our DFT code", "known_error": "In our tests on 61 crystals, our DFT code and VASP agreed within 0.05 eV on a centre and 1 point on a share nine times in ten, but another choice of orbitals often changes a share by 10 to 60% of itself, and typically moves a centre by 0.1 eV, or by 0.3 for an early metal's d and 0.7 for a metal's p."}, "notes": ["Our DFT code projects the states on free atoms' orbitals, made orthogonal by Löwdin's method, and our own script averages over energy, so counts and shares are approximate.", "A shell's centre is the mean energy of the middle 80% of its filled states, over all its element's atoms, and its marks are the means around their 10% and 90% points. Its count includes its share of the bonds, so a formally empty shell has one too.", "Energies are from the Fermi level, and states are counted down to −12 eV, or −17 for Ba 5p. A shell may have gaps between its marks, so its centre is a mean and needn't be a level. Weight in a distant band can pull a mark far out, and the centre too.", "Densities of states are of both spins, and are converged to about 5%, except beside narrow peaks and in dips. Those at the Fermi level are averaged over about 0.1 eV, so beside a steep edge they take in its tail.", "The rest of the states lies in shells that aren't named, such as most elements' outer s, or in no orbital, as between the atoms. Most metals' empty p shells aren't projected on, so their neighbours' counts and shares take in part of that weight.", "The empty d shells of Ba and Sr are projected on for the shares, and not for the counts.", "The d shells of Ba and Sr are wide enough to take in part of the neighbours' states, so their weight at the Fermi level can be too high.", "These states are calculated without spin–orbit coupling, which would split Ba 5p."], "values": {"filled_shells": {"Ba 5p": {"electrons_per_atom": 6.0, "centre_eV": -14.23, "lower_mark_eV": -14.4, "upper_mark_eV": -14.1}, "Pd 4d": {"electrons_per_atom": 9.7, "centre_eV": -2.97, "lower_mark_eV": -3.2, "upper_mark_eV": -2.8}}, "states_at_the_fermi_level_per_eV_per_atom": 0.44, "mean_states_per_eV_per_atom_in_ranges_from_the_fermi_level": {"−1.5 to 0 eV": 0.43, "−0.3 to 0 eV": 0.4, "0 to 0.3 eV": 0.66, "0 to 1.5 eV": 1.13}, "shares_at_the_fermi_level_percent": {"Ba 5d": 55, "Sr 4d": 12, "Pd 4d": 2, "the rest": 31}, "states_at_the_fermi_level_per_eV_per_atom_of_its_element": {"Ba 5d": 0.48, "Sr 4d": 0.32, "Pd 4d": 0.027}}, "structure": {"cell": {"a": 19.542, "b": 4.538, "c": 14.74, "beta": 127.77}, "sites": [["Ba", "4i", 0.0603, 0, 0.1949], ["Ba", "4i", 0.1845, 0, 0.555], ["Ba", "4i", 0.3094, 0, 0.9431], ["Sr", "4i", 0.4405, 0, 0.3042], ["Pd", "4i", 0.124, 0, 0.8715], ["Pd", "4i", 0.3743, 0, 0.6244]], "relaxed_in": "r²SCAN+rVV10", "starting_structure": "a calculated one from the Alexandria database"}, "ground_state": {"method": "r²SCAN+rVV10", "program": "our DFT code", "energy_above_hull_meV_per_atom": 15, "magnetic_order": "none"}, "notes_on_the_results": {"notes": ["Within 1.5 eV of the Fermi level the density of states, per eV and atom and averaged over about 0.1 eV, is highest (1.75) at +1.45 eV. Within 1.5 eV of the Fermi level it is lowest (0.13) at −1.35 eV."]}, "run_times": {"this_property": ["Our DFT code, r²SCAN+rVV10 single point with density of states, 2 runs (12 atoms, 8×8×8 k-mesh, 15×15×15 k-mesh for the density of states): 4.9 to 6.0 min each on 16 vCPUs (AMD EPYC).", "Of these, the runs added for the analysis of the shells (methods run: r²SCAN+rVV10) used 97 vCPU-minutes.", "Of these, the runs added for the analysis of the Fermi level (methods run: r²SCAN+rVV10) used 79 vCPU-minutes.", "A calculation may also rest on runs that weren't added for it."]}}